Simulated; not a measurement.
{"formula": "CaAlCl5", "space_group": "C2/c", "property": "refractive index and optical absorption", "method": {"name": "r²SCAN+rVV10 by independent particles, moved to HSE06's gap, without excitons, local fields, phonons or spin–orbit coupling", "program": "dft", "known_error": "In our tests on 54 crystals with direct gaps over 1.2 eV, it missed the refractive index measured below the gap by 3% on average, while Abbe numbers were about a quarter too high, and absorption near the edge was often only half the measured."}, "notes": ["The onsets rest on HSE06's gap, which is too narrow in such halides, and leave out excitons, which lower a real edge and so take back part of that error. In our tests on five, that gap lay from 1.5 eV under the measured edge of absorption to 0.3 above it.", "The remaining notes are on the crystal's structure and ground state.", "The gap of a halide in r²SCAN+rVV10 is typically 25 to 35% too narrow, by our tests."], "values": {"refractive_index_at_long_wavelengths": 1.62, "electronic_permittivity": 2.64, "refractive_index_at_589_nm": 1.64, "refractive_index_at_589_nm_by_polarisation": {"nearly perpendicular to the bc plane": 1.63, "along b": 1.64, "at 7° from c": 1.66}, "birefringence_at_long_wavelengths": 0.031, "birefringence_at_589_nm": 0.034, "abbe_number": 47, "onset_of_direct_absorption_at_1_per_μm_eV": 6.58, "onset_above_band_gap_eV": 0.15, "onset_of_direct_absorption_at_10_per_μm_eV": 7.17, "direct_absorption_at_589_nm_per_μm": 0, "efficiency_of_an_ideal_solar_cell_0.5_μm_thick_by_direct_absorption_percent": 0.0}, "structure": {"cell": {"a": 10.125, "b": 9.219, "c": 9.96, "beta": 119.11}, "sites": [["Ca", "4a", 0, 0, 0], ["Al", "4e", 0, 0.4201, 0.25], ["Cl", "4e", 0, 0.9149, 0.25], ["Cl", "8f", 0.0258, 0.2942, 0.4431], ["Cl", "8f", 0.1926, 0.4393, 0.8309]], "relaxed_in": "r²SCAN+rVV10", "starting_structure": "a calculated one from the Alexandria database"}, "ground_state": {"method": "r²SCAN+rVV10", "program": "dft", "energy_above_hull_meV_per_atom": 55, "magnetic_order": "none"}, "notes_on_the_results": {"notes": ["Every transition is moved up by 0.75 eV, which makes the least direct gap 6.43 eV, as in HSE06. That is also its band gap.", "The transition across r²SCAN+rVV10's least direct gap, at Γ, is weak: its Kane energy 2|p|²/m is 0.59 eV, as a mean over polarisations. The first transition at that point whose mean Kane energy is 1 eV or more lies 0.09 eV higher.", "Some polarisation reaches 1 per μm at 6.50 eV, and at 6.90 eV all of them do, a spread of 0.41 eV. The first polarisation lies perpendicular to the bc plane and the last at 6° from c, 84° apart.", "Up to 13 eV, the mean ε₂, smoothed by 0.1 eV, has peaks of 4.2 at 9.8 eV and 3.5 at 12.3 eV."]}, "run_times": {"this_property": ["HSE06 single point with band energies (14 atoms, 18 k-points, bands at 5 k-points): 19 s on 16 vCPUs (Intel Xeon).", "r²SCAN+rVV10 single point with independent-particle optics (14 atoms, 45 k-points, 136 bands, k·p interpolation between the k-points): 45 s on 4 vCPUs (AMD EPYC).", "r²SCAN+rVV10 single point with independent-particle optics (14 atoms, 45 k-points, 1 k-point for the optics, 55 empty bands): 26 s on 4 vCPUs (AMD EPYC).", "Together these used 9.8 vCPU-minutes."]}}